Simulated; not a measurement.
{"material": "amorphous SiO₂/largely crystalline HfO₂ with an oxide layer of 75% Sr and 25% Sc", "family": "dipole layers between amorphous silica and largely crystalline hafnia", "design": {"dopant": "Sc", "codopant": "Sr", "share": 75}, "added_cations_1e14_per_cm2": {"Sc": 1.81, "Sr": 5.44}, "method": "Learned potentials made this structure. NEP89 quenched the two films, and PET-MAD relaxed them, and then, with every mass set to 25 u, melted the middle of the stack at 5000 K, held it at 3200 K for 4.5 ps, cooled it to 1400 K in 9 ps and then to 100 K, and relaxed it. r²SCAN at 500 eV (PAW, Γ point, dipole correction) then relaxed it for up to 12 steps, towards 0.12 eV/Å. Atoms tagged 0 stayed where the potentials put them, and those tagged 2 moved as one body. The undoped stacks' and crystalline oxides' values were calculated beforehand in the DFT code, with the same PAW files. A threshold shift is the vacuum step of a blank, which is the same stack with a layer of HfO₂, less this stack's.", "check_against_measurements": "This method missed its check: for six elements, differences between mean shifts were 0.32 V off, where 0.25 was allowed and predicting no change gives 0.44. That supports a large change's direction, and not its size. The other quantities are unchecked. Measured with Sc alone, in other stacks: −0.05 V for a whole film of its oxide, with fixed charge taken out (Adachi et al., ECS Transactions 11(4), 157, 2007). Measured with Sr alone, in other stacks: the most negative of five caps of unknown dose (Kirsch et al., Applied Physics Letters, 2008), whose shifts were 0.25 to 0.6 V in size (Sivasubramani et al., VLSI Symposium 2007).", "limits": "There is no silicon channel, gate metal or fixed charge, and the layer was put at the interface by hand. The potentials have no explicit long-range electrostatics. PET-MAD's energies favour large dipoles more than r²SCAN's do, so it probably exaggerates differences between layers. The slab's free faces can set its gap. The melt's height is fixed by an assumed volume for each oxide, which the added thickness mostly repeats.", "note": "This is one small glass. Its step scatters from glass to glass by 0.6 to 1.2 V, depending on the layer, so only the mean of many is a prediction. A state's shares are as the DFT code divides it among the atoms, and another division would give other shares.", "zero_of_the_shifts": "The blank only adds HfO₂ to HfO₂, which should shift nothing, yet its vacuum step lies 0.26 ± 0.05 V from that of the stack with no layer, for an unknown cause. So the zero of these shifts is unsure by about that much, and those from the blank were mostly more negative than the measured ones.", "threshold_shift_of_all_cells_V": {"mean": -0.955, "standard_error": 0.077, "cells": 127, "mean_from_the_stack_with_no_layer": -0.691}, "r2SCAN": {"vacuum_step_hafnia_less_silica_eV": -0.713, "slab_gap_eV": 3.746, "highest_filled_state_shares": {"O": 0.95, "Si": 0.02, "Hf": 0.01, "Sr": 0.02, "Sc": 0.0}, "lowest_empty_state_shares": {"O": 0.61, "Si": 0.1, "Hf": 0.1, "Sr": 0.18, "Sc": 0.01}, "threshold_shift_V": -0.054, "largest_force_left_eV_per_angstrom": 0.108, "dopants": {"Sc": {"effective_coordination_number": 5.21, "oxygen_bond_angstrom": 2.104, "share_of_its_oxygens_on_Si": 0.55, "share_of_its_oxygens_on_Hf": 0.64}, "Sr": {"effective_coordination_number": 5.08, "oxygen_bond_angstrom": 2.514, "share_of_its_oxygens_on_Si": 0.81, "share_of_its_oxygens_on_Hf": 0.27}}, "Si_O_Si_bridges": 40, "oxygens_on_one_Si": 16, "O_O_bonds": 0}, "structure_from_the_learned_potentials": {"cell_angstrom": [10.5, 10.5, 29.0], "elements": "O Si Si O O Si Si O O Si O O O O O O Si Si O O O O O Si O O O O O Si O O Si Si Si O O O O O Si O Si O O Si O Si O O O O O O Si Si Si O Si O Si O O O O O Si Si Si O O O O O Hf O O O O O Hf O Hf O Hf O O O O Hf O O O O O Hf O Hf Hf O Hf O O Hf Hf O O O O Hf O O Hf O O Hf Hf O Hf Hf O Hf Hf O O O Hf O O O O Hf O Hf O O Hf Hf O O O O O O O Sr O O Sc O Sr Sr Sc O O O Sr Sr Sr O O", "tags": "10001001011011011111001100001111101001110010110010011001110010110010011122221221212122121122222112222121121211221221121211111121211221122211111111111111111111111", "positions_angstrom": [[1.018, 2.488, 10.84], [0.858, 0.258, 6.561], [0.683, 7.931, 6.214], [0.767, 7.976, 7.844], [1.124, 4.47, 15.311], [5.648, 7.048, 6.468], [1.409, 3.101, 6.627], [4.954, 5.489, 12.99], [6.904, 7.275, 5.416], [1.225, 1.87, 12.35], [5.847, 10.16, 14.26], [8.52, 2.298, 8.089], [2.18, 1.939, 15.212], [6.808, 3.711, 12.312], [2.857, 6.079, 7.933], [2.904, 1.817, 12.516], [0.039, 5.804, 15.046], [5.917, 4.269, 13.561], [8.544, 7.88, 11.191], [3.372, 0.259, 10.437], [10.346, 3.455, 6.368], [1.143, 9.414, 5.68], [9.766, 5.815, 13.668], [4.737, 8.918, 14.186], [4.306, 6.373, 5.812], [8.108, 4.556, 6.868], [7.948, 8.412, 7.5], [8.141, 2.042, 5.616], [5.293, 1.651, 11.62], [8.167, 3.014, 9.515], [0.676, 0.398, 12.698], [1.99, 7.892, 9.792], [4.879, 6.671, 11.838], [8.178, 8.204, 5.88], [6.785, 2.136, 11.921], [1.36, 10.481, 8.084], [1.685, 6.778, 5.686], [3.429, 2.989, 10.177], [6.694, 8.916, 9.526], [0.941, 7.152, 15.257], [8.206, 0.493, 6.17], [6.148, 6.028, 7.616], [7.374, 0.351, 14.509], [6.993, 0.261, 7.264], [10.218, 1.986, 15.767], [3.773, 1.639, 11.055], [1.627, 2.932, 8.214], [8.802, 3.104, 6.693], [0.127, 9.58, 10.212], [5.395, 8.51, 7.198], [6.852, 3.969, 9.119], [9.336, 3.904, 10.039], [3.725, 6.378, 10.725], [9.749, 0.4, 6.684], [2.838, 5.842, 6.339], [1.887, 3.37, 9.761], [7.405, 7.514, 10.161], [6.226, 6.754, 11.003], [6.639, 9.308, 7.933], [1.596, 1.596, 5.994], [0.855, 2.861, 15.003], [2.412, 4.269, 6.054], [0.551, 6.654, 18.242], [7.696, 1.852, 10.599], [9.667, 7.594, 5.69], [8.064, 9.692, 5.175], [2.58, 6.379, 9.528], [0.899, 9.18, 8.935], [7.376, 5.182, 8.185], [8.056, 6.333, 9.179], [7.475, 1.215, 13.068], [1.672, 5.032, 9.966], [4.513, 6.609, 22.014], [4.183, 8.359, 23.825], [3.034, 10.109, 23.399], [6.992, 4.859, 23.779], [7.375, 1.429, 15.733], [9.436, 8.362, 23.822], [7.034, 10.112, 21.819], [3.348, 9.786, 14.239], [0.37, 1.359, 22.292], [6.802, 4.68, 14.846], [5.627, 4.858, 22.3], [5.829, 8.279, 20.202], [3.037, 3.109, 23.396], [1.739, 4.864, 23.775], [2.941, 1.644, 19.244], [7.04, 6.603, 21.817], [0.643, 1.244, 20.199], [7.402, 10.26, 19.64], [4.51, 3.109, 22.006], [4.509, 10.112, 22.014], [9.761, 6.613, 22.009], [1.738, 1.359, 23.765], [9.435, 4.864, 23.825], [1.907, 10.126, 19.539], [0.599, 8.41, 20.17], [8.29, 6.61, 23.402], [5.625, 1.361, 22.304], [9.433, 1.355, 23.82], [8.288, 3.11, 23.407], [4.713, 4.617, 16.527], [1.785, 3.113, 21.813], [1.489, 3.037, 19.689], [4.627, 5.057, 18.448], [7.04, 3.11, 21.821], [8.731, 10.095, 17.978], [9.761, 3.113, 22.017], [9.48, 5.463, 16.252], [6.151, 3.15, 16.228], [9.755, 10.109, 22.004], [6.994, 8.359, 23.771], [9.733, 5.061, 18.217], [1.785, 10.106, 21.812], [1.789, 6.609, 21.812], [7.128, 3.184, 19.644], [7.265, 6.726, 19.718], [4.179, 1.364, 23.825], [4.579, 8.355, 18.615], [3.037, 6.608, 23.4], [0.101, 3.195, 18.209], [4.664, 1.107, 18.35], [1.948, 6.564, 19.659], [5.028, 7.822, 15.305], [8.327, 4.887, 19.698], [5.51, 3.089, 18.34], [0.376, 4.863, 22.298], [0.542, 4.918, 20.161], [1.742, 8.361, 23.769], [8.32, 1.599, 19.456], [3.379, 6.718, 18.045], [8.288, 10.109, 23.401], [6.991, 1.364, 23.78], [9.837, 8.456, 18.574], [3.084, 8.339, 19.969], [4.181, 4.855, 23.82], [0.374, 8.363, 22.294], [5.623, 8.36, 22.3], [8.393, 8.489, 20.041], [5.964, 9.98, 18.246], [2.924, 4.625, 19.42], [5.832, 4.956, 20.145], [5.12, 2.991, 14.204], [8.521, 6.922, 18.083], [8.555, 9.778, 14.497], [3.143, 6.184, 15.537], [4.571, 8.072, 12.692], [3.455, 9.974, 18.097], [9.083, 1.73, 17.42], [7.854, 3.409, 17.529], [2.324, 9.265, 11.805], [0.592, 9.946, 15.315], [3.886, 1.349, 14.557], [4.758, 1.594, 16.395], [5.919, 6.708, 18.151], [0.572, 2.929, 13.376], [8.995, 10.131, 11.759], [9.811, 5.727, 11.351], [7.371, 6.844, 15.853], [5.853, 1.313, 20.132], [0.822, 9.72, 17.908]]}, "structure_after_r2SCAN": {"cell_angstrom": [10.5, 10.5, 29.0], "elements": "O Si Si O O Si Si O O Si O O O O O O Si Si O O O O O Si O O O O O Si O O Si Si Si O O O O O Si O Si O O Si O Si O O O O O O Si Si Si O Si O Si O O O O O Si Si Si O O O O O Hf O O O O O Hf O Hf O Hf O O O O Hf O O O O O Hf O Hf Hf O Hf O O Hf Hf O O O O Hf O O Hf O O Hf Hf O Hf Hf O Hf Hf O O O Hf O O O O Hf O Hf O O Hf Hf O O O O O O O Sr O O Sc O Sr Sr Sc O O O Sr Sr Sr O O", "tags": "10001001011011011111001100001111101001110010110010011001110010110010011122221221212122121122222112222121121211221221121211111121211221122211111111111111111111111", "positions_angstrom": [[0.968, 2.578, 10.748], [0.858, 0.258, 6.561], [0.683, 7.931, 6.214], [0.767, 7.976, 7.844], [0.933, 4.712, 15.181], [5.648, 7.048, 6.468], [1.409, 3.101, 6.627], [4.827, 5.677, 12.932], [6.904, 7.275, 5.416], [1.151, 2.035, 12.272], [5.741, 10.371, 14.15], [8.52, 2.298, 8.089], [2.001, 2.182, 15.096], [6.698, 3.887, 12.158], [2.857, 6.079, 7.933], [2.832, 1.97, 12.422], [-0.14, 6.039, 14.831], [5.816, 4.447, 13.412], [8.54, 7.976, 11.157], [3.322, 0.368, 10.386], [10.346, 3.455, 6.368], [1.143, 9.414, 5.68], [9.641, 5.923, 13.435], [4.608, 9.168, 14.083], [4.306, 6.373, 5.812], [8.108, 4.556, 6.868], [7.948, 8.412, 7.5], [8.141, 2.042, 5.616], [5.264, 1.755, 11.516], [8.194, 3.06, 9.486], [0.581, 0.579, 12.637], [1.98, 7.968, 9.772], [4.814, 6.85, 11.787], [8.178, 8.204, 5.88], [6.731, 2.291, 11.851], [1.36, 10.481, 8.084], [1.685, 6.778, 5.686], [3.411, 3.116, 10.13], [6.676, 8.968, 9.522], [0.775, 7.391, 14.943], [8.206, 0.493, 6.17], [6.148, 6.028, 7.616], [7.249, 0.572, 14.456], [6.993, 0.261, 7.264], [10.01, 2.241, 15.578], [3.736, 1.751, 10.983], [1.627, 2.932, 8.214], [8.802, 3.104, 6.693], [0.096, 9.608, 10.192], [5.395, 8.51, 7.198], [6.852, 3.969, 9.119], [9.372, 3.996, 9.884], [3.708, 6.478, 10.667], [9.749, 0.4, 6.684], [2.838, 5.842, 6.339], [1.865, 3.462, 9.719], [7.391, 7.575, 10.162], [6.203, 6.883, 11.032], [6.639, 9.308, 7.933], [1.596, 1.596, 5.994], [0.678, 3.107, 14.868], [2.412, 4.269, 6.054], [0.22, 7.009, 17.998], [7.729, 1.949, 10.604], [9.667, 7.594, 5.69], [8.064, 9.692, 5.175], [2.561, 6.45, 9.498], [0.899, 9.18, 8.935], [7.376, 5.182, 8.185], [8.009, 6.36, 9.198], [7.413, 1.423, 13.031], [1.642, 5.118, 9.932], [4.137, 6.956, 21.753], [3.807, 8.706, 23.564], [2.658, 10.456, 23.138], [6.616, 5.206, 23.518], [7.201, 1.674, 15.654], [9.06, 8.709, 23.561], [6.659, 10.46, 21.558], [3.225, 10.028, 14.086], [-0.005, 1.706, 22.031], [6.703, 4.869, 14.683], [5.252, 5.206, 22.039], [5.465, 8.617, 19.936], [2.662, 3.456, 23.135], [1.364, 5.212, 23.514], [2.603, 1.981, 19.003], [6.664, 6.95, 21.556], [0.29, 1.584, 19.928], [7.051, 10.587, 19.407], [4.135, 3.456, 21.745], [4.133, 10.459, 21.753], [9.386, 6.96, 21.748], [1.362, 1.706, 23.504], [9.059, 5.212, 23.564], [1.563, 10.47, 19.288], [0.249, 8.769, 19.921], [7.915, 6.957, 23.141], [5.25, 1.709, 22.043], [9.057, 1.702, 23.559], [7.913, 3.458, 23.146], [4.502, 4.913, 16.27], [1.409, 3.46, 21.552], [1.166, 3.37, 19.438], [4.307, 5.373, 18.188], [6.665, 3.457, 21.56], [8.403, 10.441, 17.79], [9.385, 3.46, 21.756], [9.274, 5.813, 16.027], [5.948, 3.429, 16.068], [9.379, 10.457, 21.743], [6.618, 8.706, 23.51], [9.41, 5.382, 18.015], [1.409, 10.454, 21.551], [1.414, 6.956, 21.551], [6.817, 3.533, 19.429], [6.906, 7.062, 19.476], [3.804, 1.711, 23.564], [4.239, 8.681, 18.325], [2.661, 6.956, 23.139], [-0.216, 3.524, 17.962], [4.34, 1.434, 18.15], [1.618, 6.895, 19.388], [4.82, 8.1, 15.237], [7.986, 5.237, 19.494], [5.225, 3.412, 18.115], [0.0, 5.211, 22.037], [0.192, 5.262, 19.886], [1.366, 8.708, 23.508], [7.972, 1.934, 19.241], [3.051, 7.021, 17.768], [7.913, 10.456, 23.14], [6.615, 1.711, 23.519], [9.483, 8.787, 18.35], [2.737, 8.665, 19.675], [3.806, 5.202, 23.558], [-0.001, 8.71, 22.033], [5.247, 8.708, 22.039], [8.036, 8.81, 19.805], [5.631, 10.307, 18.004], [2.582, 4.948, 19.136], [5.471, 5.296, 19.894], [4.997, 3.182, 14.024], [8.192, 7.233, 17.852], [8.414, 9.978, 14.459], [2.954, 6.441, 15.261], [4.48, 8.261, 12.61], [3.116, 10.32, 17.839], [8.824, 2.029, 17.239], [7.608, 3.772, 17.336], [2.212, 9.427, 11.774], [0.457, 10.237, 15.189], [3.716, 1.592, 14.423], [4.564, 1.871, 16.209], [5.59, 7.02, 17.9], [0.495, 3.155, 13.222], [8.917, 10.251, 11.709], [9.826, 5.846, 11.173], [7.135, 7.098, 15.646], [5.503, 1.641, 19.896], [0.48, 10.049, 17.668]]}, "run_times": ["melt and quench of 2 cells with the learned potential PET-MAD, 64 runs (161 atoms): 1,983 to 5,101 s each on 4 vCPUs (AMD EPYC, Intel Xeon).", "r²SCAN relaxation, 127 runs (161 atoms): 94 to 748 s each on 16 vCPUs (AMD EPYC, Intel Xeon).", "HSE06 single point, 4 runs (161 atoms): 388 to 964 s each on 16 vCPUs (AMD EPYC, Intel Xeon)."]}